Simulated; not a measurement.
{"formula": "LaYCu2O2Se2", "space_group": "P4mm", "property": "spin–orbit splittings at the band edges", "method": {"name": "r²SCAN with spin–orbit coupling", "program": "dft", "known_error": "In our tests on 11 semiconductors with no atom heavier than tellurium, r²SCAN's split-off energies were typically 5% under the measured ones (in Carrier and Wei, arXiv:cond-mat/0403409), while its gaps are usually too narrow, and its spin splittings have had only one test against measurement (Sakano et al., arXiv:1205.3005)."}, "notes": ["The bands, and so the gap, were made self-consistent with spin–orbit coupling, with no atom moved.", "The remaining notes are on the crystal's structure and ground state.", "r²SCAN binds monovalent Cu in oxides too weakly against divalent Cu and the metal, by about 0.1 eV for each Cu atom in our test against measurement. So it makes Cu₂O unstable against CuO and Cu, though the real one is stable.", "r²SCAN puts Cu's and Ag's filled d levels too high, so such a compound's gap is typically 0.6 to 1.1 eV too narrow, and can close."], "values": {"r²SCAN_gap_without_the_coupling_eV": 1.72, "r²SCAN_gap_with_the_coupling_eV": 1.66, "valence_top_at": "Γ", "conduction_bottom_at": "Γ", "valence_spin_splitting_meV": 0, "valence_spin_splitting_coefficient_α_eV_Å": "under 0.05", "conduction_spin_splitting_meV": 0, "conduction_spin_splitting_coefficient_α_eV_Å": 0.14}, "structure": {"cell": {"a": 3.966, "c": 8.777}, "sites": [["La", "1a", 0, 0, 0], ["Y", "1b", 0.5, 0.5, 0.2681], ["Cu", "2c", 0.5, 0, 0.6329], ["O", "2c", 0.5, 0, 0.1476], ["Se", "1a", 0, 0, 0.461], ["Se", "1b", 0.5, 0.5, 0.8084]], "relaxed_in": "r²SCAN", "starting_structure": "a calculated one from the Open Quantum Materials Database"}, "ground_state": {"method": "r²SCAN", "program": "dft", "energy_above_hull_meV_per_atom": 19, "magnetic_order": "none"}, "notes_on_the_results": {"notes": ["Without the coupling, neither edge is a threefold level that lies clear of the other bands, so no split-off energy is given.", "Spins at the valence edge: the band's two branches lie within 1 meV of each other. Near Γ they have no splitting that is linear in k, or one with a coefficient under 0.05 eV Å. The fit gives about 0.008, which is too small to be resolved here.", "Spins at the conduction edge: the band's two branches lie within 1 meV of each other. Near Γ they part by 2αk, with a linear coefficient α of 0.14 eV Å across [0 0 1] and next to nothing along it. The spins circle round the point at right angles to k, in Rashba's pattern. Their component along any one axis makes up at most 50% of their squared length, with each direction of k weighted by its splitting squared. Rashba's pattern makes up 100% of the spins' squared length, with the same weights."]}, "run_times": {"this_property": ["r²SCAN+SOC single point with band energies (8 atoms, 64 k-points, with a search for the band edges over many further k-points): 28 s on 16 vCPUs (AMD EPYC)."]}}